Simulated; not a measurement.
{"formula": "ScAl2", "space_group": "Fd-3m", "property": "relaxed structure and ground state", "method": {"name": "BEEF-vdW", "program": "VASP 6.6.1", "in_general": "The crystal is relaxed with density functional theory in VASP, a plane-wave PAW code, using BEEF-vdW, a nonlocal van der Waals functional that was trained on molecules, solids and surfaces, with spin. DFT starts from a learned potential's guess (PET-MAD or PET-OMat) where that lies near the starting structure, and from the starting structure too where the guess goes far. A few collinear magnetic orders are tried wherever a moment survives, and the relaxation keeps the starting symmetry unless such an order lowers it. All this is at 0 K, for perfectly ordered crystals, without zero-point energy, spin–orbit coupling or a Hubbard U. VASP gives the energies, forces and stresses, and our own optimiser moves the atoms and the cell, with the stress corrected for the finite cutoff."}, "structure": {"origin_choice": 2, "cell": {"a": 7.566}, "sites": [["Sc", "8a", 0.125, 0.125, 0.125], ["Al", "16d", 0.5, 0.5, 0.5]], "relaxed_in": "BEEF-vdW", "starting_structure": "a calculated one from the Materials Project", "before_relaxation": {"space_group": "Fd-3m", "origin_choice": 2, "cell": {"a": 7.555}, "sites": [["Sc", "8a", 0.125, 0.125, 0.125], ["Al", "16d", 0.5, 0.5, 0.5]]}}, "values": {"volume_Å3_per_atom": 18.04, "density_g_per_cm3": 3.03, "formation_energy_eV_per_atom": -0.488, "band_gap_eV": 0.0, "magnetic_order": "none"}, "notes_on_the_results": {"notes": ["Relaxed ScAl₂: space group Fd-3m, 6 atoms in the primitive cell, 18.04 Å³ per atom, 3.03 g/cm³", "Neighbours: Sc has 12 Al at 3.14 Å and 4 Sc at 3.28 Å. Al has 6 Al at 2.67 Å and 6 Sc at 3.14 Å [icosahedron].", "Formation energy: −0.488 eV per atom, from hcp Sc (space group P6_3/mmc, ferromagnetic in BEEF-vdW, unlike the real metal) and fcc Al (space group Fm-3m).", "Magnetism: no moments. No lower state came from starting with parallel spins.", "Band gap (BEEF-vdW): none, so it is a metal. The density of states at the Fermi level, averaged over about 0.1 eV, is 0.63 per eV per atom."]}, "run_times": {"this_calculation": ["VASP, BEEF-vdW single point, 4 runs (6 atoms): from 16 s (6×6×6 k-mesh, light settings) to 1.7 min (4×4×4 k-mesh, spin-polarised, light settings) on 16 vCPUs, summing to 2.8 min.", "The learned potential PET-OMat, finite-difference Hessian to precondition DFT's relaxation (6 atoms): 10 s on 4 vCPUs (AMD EPYC).", "VASP, BEEF-vdW relaxation (6 atoms, 6×6×6 k-mesh, 3 steps): 49 s on 16 vCPUs (AMD EPYC).", "VASP, BEEF-vdW single point with band energies (6 atoms, 432 k-points, bands at 45 k-points): 50 s on 16 vCPUs (Intel Xeon).", "Together these used 72 vCPU-minutes."]}}